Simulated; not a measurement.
{"formula": "Cs2CuNbSe4", "space_group": "Fddd", "property": "relaxed structure and ground state", "method": {"name": "r²SCAN0", "program": "dft", "in_general": "The crystal is relaxed with density functional theory in a plane-wave PAW code, using r²SCAN0, a hybrid of r²SCAN with a quarter of exact exchange, with spin. DFT starts from a learned potential's guess (PET-MAD or PET-OMat) where that lies near the starting structure, and from the starting structure too where the guess goes far. A few collinear magnetic orders are tried wherever a moment survives, and the relaxation keeps the starting symmetry unless such an order lowers it. All this is at 0 K, for perfectly ordered crystals, without zero-point energy, spin–orbit coupling, a Hubbard U or long-range dispersion forces. Here r²SCAN relaxes each crystal first and searches its magnetic orders. r²SCAN0 then relaxes it again on a coarser k-mesh, and its energy is corrected to the usual mesh by the change that r²SCAN shows between the two. In HSE06, where we tested it, that leaves an error of about 2 meV per atom in an insulator, and up to 20 in a metal. Where both functionals give a crystal no moments and a gap of over 0.15 eV, and r²SCAN shows that the coarser mesh displaces its structure, that is corrected in the same way.", "caveats": ["Here k is in the reciprocal axes of the conventional cell. r²SCAN0 is meant for wide gaps. In our tests, those that it put under 5 eV were 0.8 eV too wide on average."]}, "values": {"volume_Å3_per_atom": 34.43, "density_g_per_cm3": 4.45, "formation_energy_eV_per_atom": -1.263, "band_gap_eV": 3.49, "least_direct_gap_eV": 3.82, "magnetic_order": "none"}, "structure": {"origin_choice": 2, "cell": {"a": 5.813, "b": 14.73, "c": 25.729}, "sites": [["Cs", "16g", 0.125, 0.125, 0.4467], ["Cu", "8a", 0.125, 0.125, 0.125], ["Nb", "8b", 0.125, 0.125, 0.625], ["Se", "32h", 0.1166, 0.2814, 0.9282]], "relaxed_in": "r²SCAN0", "starting_structure": "a measured one from the Crystallography Open Database", "before_relaxation": {"space_group": "Fddd", "origin_choice": 2, "cell": {"a": 5.804, "b": 14.486, "c": 25.418}, "sites": [["Cs", "16g", 0.125, 0.125, 0.4469], ["Cu", "8a", 0.125, 0.125, 0.125], ["Nb", "8b", 0.125, 0.125, 0.625], ["Se", "32h", 0.1181, 0.2796, 0.9292]]}}, "measured": ["Measured at 293 K: a = 5.804 Å, b = 14.486 Å and c = 25.418 Å (Rumpf et al., European Journal of Solid State and Inorganic Chemistry 34, 1187, 1997; COD 4030903). The relaxed volume is 3.1% larger. In the measured cell, the relaxed fractional coordinates put every atom within 0.04 Å of its measured place."], "notes_on_the_results": {"notes": ["Relaxed Cs₂CuNbSe₄: space group Fddd, 16 atoms in the primitive cell, 34.43 Å³ per atom, 4.45 g/cm³", "Neighbours: Cs has 8 Se at 3.70 to 3.95 Å. Cu has 4 Se at 2.46 Å and 2 Nb at 2.91 Å [CuSe₄ tetrahedron, angles 105 to 112°]. Nb has 4 Se at 2.40 Å and 2 Cu at 2.91 Å [NbSe₄ tetrahedron]. Se has 1 Nb at 2.40 Å, 1 Cu at 2.46 Å (Nb–Se–Cu 74°) and 4 Cs at 3.70 to 3.95 Å.", "Formation energy: −1.263 eV per atom, from bcc Cs (space group Im-3m), fcc Cu (space group Fm-3m), bcc Nb (space group Im-3m) and trigonal Se (space group P3_121).", "Magnetism: no moments.", "r²SCAN had relaxed the crystal to 34.46 Å³ per atom.", "Band gap (r²SCAN0): 3.49 eV, indirect, from a point near k = (0.53, 0.11, 0.95) to Γ. The least direct gap is 3.82 eV, at a point near k = (0.45, 0.01, 0.06). On this structure r²SCAN's gap is 1.94 eV, and its least direct gap is 2.26 eV. Here k is in the reciprocal axes of the conventional cell. r²SCAN0 is meant for wide gaps. In our tests, those that it put under 5 eV were 0.8 eV too wide on average."]}, "run_times": {"this_calculation": ["r²SCAN single point, 4 runs (16 atoms): from 9 s (15 k-points) to 25 s (80 k-points) on 4 vCPUs (AMD EPYC), summing to 78 s.", "r²SCAN relaxation (16 atoms, 20 k-points, 5 steps): 24 s on 4 vCPUs (AMD EPYC).", "r²SCAN0 relaxation (16 atoms, 15 k-points, 4 steps): 89 s on 16 vCPUs (AMD EPYC).", "r²SCAN single point with band energies, 3 runs (16 atoms, 20 k-points): from 8 s (bands at 30 k-points) to 18 s (bands at 45 k-points) on 16 vCPUs (AMD EPYC), summing to 38 s.", "r²SCAN0 single point with band energies (16 atoms, 24 k-points, bands at 3 k-points): 36 s on 32 vCPUs (AMD EPYC).", "Together these used 60 vCPU-minutes."]}}